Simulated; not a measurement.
{"material": "amorphous Zn₀.₉Hf₀.₁O₁.₁ on GaN", "family": "amorphous insulators on GaN and silicon carbide", "design": {"channel": "GaN", "host": "Zn", "guest": "Hf", "share": 0.1, "nitrogen": 0}, "what": "one cell of amorphous Zn₀.₉Hf₀.₁O₁.₁", "formula": "Hf6Zn58O70", "method": "Quenched from the melt with the learned potential PET-MAD, which also gave the vibrations, and relaxed with its cell in r²SCAN (our DFT code). The gap with vibrations is from one snapshot, so its difference from the gap at rest is noisy. A gap is at Γ. It passes over one filled level for every 20 anions, and up to as many empty ones that are spread over fewer than ten atoms. The optical permittivity is from r²SCAN in VASP.", "check_against_measurements": {"summary": "Barriers for holes were compared with 18 photoemission values from three groups, mostly of simple oxides on GaN. A change of insulator within one group's values was 0.63 eV off, against 1.03 eV for predicting no change, but among the metal oxides alone it was hardly better than predicting no change. Barriers for electrons failed the same check (1.6 eV off, no better than no change), and oxynitrides, the interface's own dipole and the other properties are unchecked.", "properties": {"barrier for holes": {"bar": "missed, with an error in a change of 0.63 eV, where 0.5 was allowed and predicting no change gives 1.03", "least_change_taken_as_resolved": "0.65 eV"}}, "failed": {"barrier for electrons": "an error in a change of 1.63 eV, against a bar of 0.50 and 1.60 for predicting no change"}}, "known_limit": "Against 12 measured cases on GaN and SiC, ten of this method's conduction edges were within about 0.8 eV, as often high as low. MgO's was about 3 eV too low, and that of an oxide of Al and Ti 1.5 eV too high. So a change in the barrier for electrons between insulators was no better than predicting none.", "caveats": ["By our own rule, a cell is partly crystallised if its cations' strongest Bragg peak is over half a perfect crystal's. Glassy ones have 0.15 to 0.4 of it, and some lie between.", "The hybrid's gaps of these glasses can miss those of real films by about 2 eV either way. Silica's is 9.9 eV against a measured 8.9 (Afanas'ev and Stesmans, 2000), and MgO's barriers on GaN are 2.3 eV for holes and 0.1 for electrons, against a measured 1.2 and 2.8 (Supardan and colleagues, 2019)."], "quench_ps": 15.9, "partly_crystallised": false, "density_g_cm3": 5.997, "optical_permittivity_zz": 4.278, "gap_ev": {"r2scan": 1.68, "hse06": 2.888, "dielectric_dependent_pbe0": 3.453, "dielectric_dependent_pbe0_with_vibrations": 3.255}, "cations": {"Hf": {"anions_around": 5.833, "median_bond_angstrom": 2.103}, "Zn": {"anions_around": 4.0, "median_bond_angstrom": 1.986}}, "largest_force_left_ev_angstrom": 0.027, "structure_from_learned_potential": {"lattice_angstrom": [[11.818, 0.0, 0.0], [0.0, 11.818, 0.0], [0.0, 0.0, 11.818]], "sites_fractional": [["Hf", 0.9181, 0.8119, 0.7783], ["O", 0.9419, 0.2156, 0.8264], ["O", 0.3104, 0.6355, 0.6072], ["Zn", 0.5181, 0.518, 0.2304], ["O", 0.7748, 0.2974, 0.0075], ["O", 0.2327, 0.7648, 0.4127], ["O", 0.6472, 0.9469, 0.3195], ["O", 0.2175, 0.2664, 0.3374], ["Zn", 0.3198, 0.3848, 0.2818], ["Zn", 0.6311, 0.5308, 0.4643], ["O", 0.4979, 0.5567, 0.0693], ["O", 0.9053, 0.9753, 0.2093], ["O", 0.563, 0.6831, 0.6936], ["O", 0.0736, 0.869, 0.522], ["Zn", 0.3937, 0.8411, 0.1852], ["O", 0.8524, 0.8174, 0.6226], ["O", 0.3993, 0.0651, 0.7536], ["Hf", 0.3884, 0.2094, 0.8546], ["Zn", 0.5153, 0.0268, 0.3991], ["O", 0.1701, 0.1516, 0.1277], ["O", 0.5431, 0.188, 0.4539], ["O", 0.5823, 0.161, 0.1184], ["Zn", 0.5357, 0.425, 0.7197], ["Hf", 0.1694, 0.7382, 0.5858], ["Zn", 0.3339, 0.6663, 0.3167], ["Zn", 0.5759, 0.0944, 0.7252], ["Zn", 0.4797, 0.2854, 0.0838], ["Zn", 0.1857, 0.314, 0.0704], ["O", 0.5168, 0.8724, 0.082], ["Zn", 0.798, 0.7026, 0.0231], ["Zn", 0.9373, 0.2682, 0.0073], ["O", 0.3818, 0.0663, 0.9714], ["Zn", 0.0606, 0.4883, 0.6331], ["O", 0.8532, 0.5529, 0.002], ["Zn", 0.5669, 0.2165, 0.2838], ["O", 0.4788, 0.3539, 0.2318], ["Zn", 0.7838, 0.4369, 0.0862], ["O", 0.0521, 0.6177, 0.54], ["O", 0.1511, 0.4844, 0.7701], ["Hf", 0.019, 0.1144, 0.2109], ["Zn", 0.2308, 0.0188, 0.0351], ["O", 0.9744, 0.1096, 0.6146], ["Zn", 0.5062, 0.7093, 0.0149], ["Zn", 0.6994, 0.1433, 0.007], ["Zn", 0.2864, 0.4118, 0.7221], ["Zn", 0.2671, 0.1069, 0.2696], ["Zn", 0.0147, 0.0722, 0.8851], ["O", 0.4551, 0.9495, 0.535], ["O", 0.9547, 0.4008, 0.3975], ["O", 0.5242, 0.3128, 0.9248], ["Zn", 0.9532, 0.2726, 0.5134], ["Zn", 0.3804, 0.5172, 0.518], ["Zn", 0.6049, 0.7837, 0.3691], ["O", 0.8812, 0.9583, 0.4378], ["O", 0.6863, 0.4613, 0.7851], ["O", 0.4098, 0.4991, 0.8004], ["O", 0.5338, 0.4468, 0.5546], ["Zn", 0.5461, 0.8432, 0.6423], ["O", 0.705, 0.0668, 0.613], ["O", 0.8164, 0.674, 0.7815], ["Zn", 0.8707, 0.5305, 0.8488], ["Zn", 0.4317, 0.4584, 0.9588], ["Zn", 0.6482, 0.8897, 0.9134], ["O", 0.065, 0.7569, 0.1966], ["O", 0.1809, 0.8756, 0.9645], ["O", 0.067, 0.3611, 0.9651], ["O", 0.6122, 0.6172, 0.3311], ["Zn", 0.6622, 0.8917, 0.1631], ["O", 0.274, 0.8587, 0.6656], ["Zn", 0.1603, 0.6052, 0.1639], ["Zn", 0.6791, 0.3196, 0.8716], ["Zn", 0.7907, 0.0381, 0.3219], ["O", 0.5716, 0.9304, 0.7814], ["Zn", 0.1137, 0.5105, 0.9226], ["Zn", 0.4157, 0.9323, 0.8571], ["O", 0.8049, 0.2711, 0.5996], ["O", 0.4979, 0.256, 0.7147], ["Hf", 0.8377, 0.129, 0.7209], ["O", 0.139, 0.6399, 0.0008], ["O", 0.761, 0.4591, 0.2393], ["O", 0.2744, 0.9469, 0.1804], ["O", 0.3809, 0.521, 0.3536], ["O", 0.3329, 0.3168, 0.0027], ["O", 0.2007, 0.0993, 0.5448], ["O", 0.7189, 0.979, 0.027], ["O", 0.3966, 0.7631, 0.8856], ["Zn", 0.8385, 0.3229, 0.2949], ["O", 0.6546, 0.7283, 0.9445], ["Zn", 0.7551, 0.9313, 0.5415], ["Zn", 0.6999, 0.1957, 0.4976], ["Zn", 0.737, 0.6902, 0.6146], ["Zn", 0.9246, 0.5528, 0.4477], ["O", 0.1795, 0.445, 0.1924], ["Zn", 0.0589, 0.7842, 0.0327], ["O", 0.2482, 0.2606, 0.7829], ["O", 0.121, 0.014, 0.3205], ["O", 0.0741, 0.7681, 0.7414], ["Hf", 0.0419, 0.0314, 0.478], ["Zn", 0.1795, 0.8899, 0.7983], ["O", 0.7009, 0.1577, 0.8314], ["Zn", 0.4633, 0.2845, 0.5517], ["O", 0.8854, 0.9803, 0.7993], ["O", 0.654, 0.804, 0.5213], ["O", 0.3018, 0.6991, 0.1561], ["Zn", 0.1391, 0.1608, 0.6917], ["O", 0.8844, 0.6917, 0.3664], ["O", 0.9642, 0.2771, 0.1853], ["O", 0.9296, 0.4467, 0.7318], ["Zn", 0.4034, 0.6609, 0.7446], ["Zn", 0.4675, 0.0415, 0.1155], ["O", 0.7769, 0.5476, 0.5393], ["O", 0.9149, 0.8137, 0.9621], ["Zn", 0.2088, 0.2681, 0.5], ["O", 0.4304, 0.0914, 0.2727], ["O", 0.0848, 0.3185, 0.6039], ["Zn", 0.7884, 0.4258, 0.6498], ["O", 0.9798, 0.164, 0.3792], ["Zn", 0.7667, 0.619, 0.2683], ["Zn", 0.0497, 0.3366, 0.7926], ["Zn", 0.9155, 0.8085, 0.2466], ["Zn", 0.1695, 0.8581, 0.277], ["Zn", 0.076, 0.3598, 0.2915], ["Zn", 0.934, 0.7939, 0.4811], ["O", 0.9636, 0.0979, 0.0361], ["Zn", 0.2758, 0.7361, 0.9922], ["Zn", 0.3627, 0.8452, 0.4617], ["Zn", 0.8783, 0.9567, 0.041], ["O", 0.4477, 0.7927, 0.3315], ["O", 0.3216, 0.3666, 0.565], ["O", 0.1485, 0.0478, 0.8089], ["O", 0.7381, 0.1961, 0.3322], ["Zn", 0.3209, 0.0138, 0.6206], ["O", 0.7697, 0.7609, 0.1744], ["Zn", 0.654, 0.6274, 0.817]]}, "structure_after_r2scan": {"lattice_angstrom": [[12.118, -0.018, -0.02], [-0.018, 11.587, -0.104], [-0.02, -0.104, 11.8]], "sites_fractional": [["Hf", 0.919, 0.8107, 0.7758], ["O", 0.937, 0.2181, 0.8263], ["O", 0.3061, 0.6338, 0.6079], ["Zn", 0.5114, 0.5214, 0.2327], ["O", 0.7776, 0.2965, 0.0072], ["O", 0.2316, 0.7648, 0.4137], ["O", 0.6484, 0.946, 0.3232], ["O", 0.217, 0.2649, 0.3358], ["Zn", 0.3195, 0.3821, 0.2809], ["Zn", 0.6294, 0.5283, 0.4641], ["O", 0.4916, 0.5621, 0.0732], ["O", 0.9053, 0.9761, 0.2065], ["O", 0.5522, 0.6836, 0.6952], ["O", 0.0736, 0.8671, 0.5196], ["Zn", 0.3958, 0.8458, 0.1961], ["O", 0.8571, 0.8169, 0.6189], ["O", 0.3996, 0.0624, 0.7557], ["Hf", 0.392, 0.2108, 0.855], ["Zn", 0.5149, 0.0244, 0.4006], ["O", 0.1695, 0.151, 0.1261], ["O", 0.5472, 0.1888, 0.454], ["O", 0.584, 0.1623, 0.1196], ["Zn", 0.5349, 0.4275, 0.7212], ["Hf", 0.1673, 0.7364, 0.583], ["Zn", 0.3299, 0.6656, 0.319], ["Zn", 0.5787, 0.0961, 0.7248], ["Zn", 0.482, 0.2881, 0.084], ["Zn", 0.1884, 0.3118, 0.0653], ["O", 0.5169, 0.8729, 0.0926], ["Zn", 0.7965, 0.7037, 0.0219], ["Zn", 0.9376, 0.2694, 0.0082], ["O", 0.3839, 0.0671, 0.9734], ["Zn", 0.0597, 0.4878, 0.6322], ["O", 0.8515, 0.5507, 0.0028], ["Zn", 0.5691, 0.2169, 0.2853], ["O", 0.4772, 0.3535, 0.234], ["Zn", 0.7868, 0.4359, 0.0927], ["O", 0.0521, 0.6143, 0.5355], ["O", 0.1481, 0.4812, 0.7684], ["Hf", 0.0215, 0.1123, 0.2082], ["Zn", 0.2345, 0.0206, 0.0345], ["O", 0.9695, 0.1072, 0.6116], ["Zn", 0.5083, 0.7144, 0.0165], ["Zn", 0.6995, 0.1445, 0.0084], ["Zn", 0.2844, 0.4139, 0.7212], ["Zn", 0.269, 0.1051, 0.2689], ["Zn", 0.0139, 0.074, 0.8812], ["O", 0.4552, 0.9505, 0.5388], ["O", 0.9598, 0.3978, 0.3992], ["O", 0.5261, 0.3163, 0.9271], ["Zn", 0.9532, 0.2697, 0.5147], ["Zn", 0.3816, 0.5163, 0.5192], ["Zn", 0.6008, 0.7841, 0.3727], ["O", 0.8838, 0.9546, 0.4333], ["O", 0.6855, 0.4623, 0.7835], ["O", 0.4077, 0.4985, 0.8006], ["O", 0.5318, 0.4483, 0.5554], ["Zn", 0.5479, 0.844, 0.6416], ["O", 0.7055, 0.0642, 0.6124], ["O", 0.8095, 0.6766, 0.7783], ["Zn", 0.8626, 0.5308, 0.8483], ["Zn", 0.4286, 0.462, 0.96], ["Zn", 0.6541, 0.8916, 0.9095], ["O", 0.0621, 0.7561, 0.1926], ["O", 0.1799, 0.8775, 0.963], ["O", 0.0685, 0.3582, 0.9639], ["O", 0.611, 0.6163, 0.3315], ["Zn", 0.6631, 0.8922, 0.1645], ["O", 0.2709, 0.8592, 0.663], ["Zn", 0.1584, 0.6061, 0.1634], ["Zn", 0.6783, 0.322, 0.8741], ["Zn", 0.7938, 0.0371, 0.3208], ["O", 0.5729, 0.9323, 0.7835], ["Zn", 0.116, 0.5089, 0.9221], ["Zn", 0.4198, 0.9316, 0.8581], ["O", 0.8067, 0.2708, 0.5979], ["O", 0.501, 0.2545, 0.7149], ["Hf", 0.8363, 0.1287, 0.7189], ["O", 0.1453, 0.6411, 0.0], ["O", 0.7652, 0.4567, 0.246], ["O", 0.2757, 0.9478, 0.1805], ["O", 0.3805, 0.5205, 0.355], ["O", 0.3355, 0.3184, 0.0035], ["O", 0.1988, 0.0976, 0.5445], ["O", 0.7211, 0.978, 0.029], ["O", 0.396, 0.7653, 0.8909], ["Zn", 0.8436, 0.3189, 0.298], ["O", 0.6539, 0.7291, 0.9464], ["Zn", 0.7595, 0.9294, 0.5353], ["Zn", 0.7001, 0.1947, 0.4979], ["Zn", 0.7446, 0.69, 0.6109], ["Zn", 0.9228, 0.5509, 0.4447], ["O", 0.1807, 0.445, 0.1936], ["Zn", 0.0593, 0.7836, 0.0275], ["O", 0.2574, 0.2598, 0.781], ["O", 0.1193, 0.0113, 0.3173], ["O", 0.072, 0.7679, 0.7386], ["Hf", 0.0428, 0.0307, 0.4761], ["Zn", 0.179, 0.8901, 0.7968], ["O", 0.7025, 0.1577, 0.8309], ["Zn", 0.4628, 0.2826, 0.5522], ["O", 0.884, 0.9795, 0.7994], ["O", 0.6561, 0.801, 0.5246], ["O", 0.2962, 0.7048, 0.1623], ["Zn", 0.1432, 0.1665, 0.6925], ["O", 0.8852, 0.6891, 0.3625], ["O", 0.9657, 0.2779, 0.185], ["O", 0.928, 0.4526, 0.7286], ["Zn", 0.3986, 0.663, 0.7464], ["Zn", 0.4691, 0.0436, 0.1163], ["O", 0.7753, 0.5441, 0.5337], ["O", 0.9163, 0.8099, 0.9596], ["Zn", 0.2082, 0.2681, 0.4981], ["O", 0.4306, 0.09, 0.2749], ["O", 0.0856, 0.3142, 0.6052], ["Zn", 0.7873, 0.4274, 0.6495], ["O", 0.9798, 0.1623, 0.3766], ["Zn", 0.7622, 0.6209, 0.2704], ["Zn", 0.04, 0.3396, 0.7914], ["Zn", 0.9158, 0.8072, 0.244], ["Zn", 0.1709, 0.855, 0.2715], ["Zn", 0.0772, 0.3613, 0.2897], ["Zn", 0.9372, 0.7919, 0.4783], ["O", 0.9673, 0.0956, 0.0334], ["Zn", 0.2778, 0.7425, 0.9986], ["Zn", 0.3601, 0.8412, 0.4722], ["Zn", 0.8773, 0.9569, 0.0386], ["O", 0.4457, 0.7926, 0.3407], ["O", 0.323, 0.363, 0.5641], ["O", 0.1432, 0.0501, 0.8042], ["O", 0.739, 0.1958, 0.3335], ["Zn", 0.3197, 0.0171, 0.6221], ["O", 0.7697, 0.7612, 0.1747], ["Zn", 0.6497, 0.6334, 0.8117]]}, "run_times": ["r²SCAN and HSE06 on the channel's crystal in our DFT code (4 atoms): 11 s on 16 vCPUs (Intel Xeon).", "melt, quench and vibrations of the glass with PET-MAD, 6 runs (134 atoms): 1,139 to 3,505 s each on 4 vCPUs (AMD EPYC, Intel Xeon).", "r²SCAN relaxation of the glass in our DFT code, 6 runs (134 atoms): 157 to 312 s each on 16 vCPUs (AMD EPYC, Intel Xeon).", "levels of the glass in our DFT code, once with HSE06 and twice with dielectric-dependent PBE0, 6 runs (134 atoms): 590 to 1,061 s each on 16 vCPUs (AMD EPYC, Intel Xeon).", "melt and quench of the insulator on the channel with PET-MAD, 10 runs (318 atoms): 1,080 to 5,037 s each on 16 vCPUs (AMD EPYC, Intel Xeon).", "r²SCAN relaxation of the stack in our DFT code, 10 runs (408 atoms): 407 to 1,133 s each on 16 vCPUs (AMD EPYC, Intel Xeon)."]}